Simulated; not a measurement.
{"formula": "C12H14O5S", "space_group": "P-1", "property": "spin–orbit splittings at the band edges", "method": {"name": "r²SCAN with spin–orbit coupling", "program": "dft", "known_error": "In our tests on 11 semiconductors with no atom heavier than tellurium, r²SCAN's split-off energies were typically 5% under the measured ones (in Carrier and Wei, arXiv:cond-mat/0403409), while its gaps are usually too narrow, and its spin splittings have had only one test against measurement (Sakano et al., arXiv:1205.3005)."}, "notes": ["The bands, and so the gap, were made self-consistent with spin–orbit coupling, with no atom moved.", "The crystal has an inversion, which with time reversal keeps every level twofold, so no band's spins are split.", "Coordinates of k are in the reciprocal axes of the conventional cell.", "The remaining notes are on the crystal's structure and ground state.", "In a crystal of molecules, the gap in r²SCAN+rVV10 was typically 35 to 45% narrower than by G₀W₀ in our tests."], "structure": {"cell": {"a": 5.754, "b": 8.79, "c": 12.142, "alpha": 94.97, "beta": 104.48, "gamma": 104.49}, "sites": [["C", "2i", 0.0253, 0.3988, 0.1106], ["C", "2i", 0.0284, 0.3249, 0.2233], ["C", "2i", 0.2012, 0.2168, 0.9809], ["C", "2i", 0.2405, 0.5489, 0.1805], ["C", "2i", 0.2253, 0.3183, 0.0881], ["C", "2i", 0.23, 0.9206, 0.3727], ["C", "2i", 0.243, 0.4751, 0.2935], ["C", "2i", 0.2297, 0.2436, 0.2027], ["C", "2i", 0.2542, 0.5613, 0.4058], ["C", "2i", 0.4008, 0.0805, 0.8768], ["C", "2i", 0.442, 0.467, 0.1599], ["C", "2i", 0.4439, 0.3925, 0.2723], ["H", "2i", 0.1342, 0.7311, 0.7493], ["H", "2i", 0.1425, 0.6016, 0.9551], ["H", "2i", 0.1215, 0.8937, 0.2823], ["H", "2i", 0.2422, 0.671, 0.171], ["H", "2i", 0.248, 0.0418, 0.41], ["H", "2i", 0.225, 0.1199, 0.2065], ["H", "2i", 0.2411, 0.4831, 0.4706], ["H", "2i", 0.2778, 0.966, 0.881], ["H", "2i", 0.3273, 0.1197, 0.7957], ["H", "2i", 0.4147, 0.9029, 0.3835], ["H", "2i", 0.3899, 0.6111, 0.6629], ["H", "2i", 0.424, 0.6605, 0.4385], ["H", "2i", 0.4095, 0.926, 0.1137], ["H", "2i", 0.3922, 0.4772, 0.8655], ["O", "2i", 0.0029, 0.1513, 0.9086], ["O", "2i", 0.0326, 0.6216, 0.387], ["O", "2i", 0.1857, 0.1925, 0.5733], ["O", "2i", 0.2146, 0.8158, 0.5669], ["O", "2i", 0.4193, 0.1958, 0.9732], ["S", "2i", 0.0658, 0.7946, 0.4494]], "relaxed_in": "r²SCAN+rVV10", "starting_structure": "a measured one from the Crystallography Open Database"}, "values": {"r²SCAN_gap_without_the_coupling_eV": 4.84, "r²SCAN_gap_with_the_coupling_eV": 4.84, "valence_top_at": "zone-boundary point k = (0.5, −0.5, 0)", "conduction_bottom_at": "zone-boundary point k = (0, 0.5, −0.5)", "valence_spin_splitting_meV": 0, "valence_spin_splitting_coefficient_α_eV_Å": 0, "conduction_spin_splitting_meV": 0, "conduction_spin_splitting_coefficient_α_eV_Å": 0}, "ground_state": {"method": "r²SCAN+rVV10", "program": "dft", "energy_above_hull_meV_per_atom": 373, "magnetic_order": "none"}, "notes_on_the_results": {"notes": ["Without the coupling, neither edge is a threefold level that lies clear of the other bands, so no split-off energy is given."]}, "run_times": {"this_property": ["r²SCAN single point, 2 runs (64 atoms): 14 s (24 k-points) and 25 s (84 k-points) on 16 vCPUs (Intel Xeon).", "r²SCAN single point with band energies, 3 runs (64 atoms, 24 k-points): from 22 s (bands at 45 k-points) to 57 s (bands at 111 k-points) on 16 vCPUs, summing to 1.9 min.", "r²SCAN+SOC single point with band energies (64 atoms, 24 k-points, with a search for the band edges over many further k-points): 48 s on 16 vCPUs (Intel Xeon).", "Together these used 53 vCPU-minutes."]}}